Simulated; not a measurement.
{"formula": "Cs2PtF6", "space_group": "Fm-3m", "property": "electric field gradients and quadrupole couplings", "method": {"name": "r²SCAN", "program": "dft", "known_error": "In our tests on 74 crystals, 83 quadrupole couplings of various elements lay typically 10% from the measured ones, and within 25% four times in five, though small ones can be far off."}, "notes": ["The gradients are for atoms at rest. Vzz is the tensor's principal value of largest size.", "Spin–orbit coupling is left out, which can move the gradients at and beside Pt. In our tests it moved some heavy elements' by next to nothing, and Bi's in Bi₂Se₃ by over half.", "The remaining notes are on the crystal's structure and ground state.", "In our tests on compounds of Rh, Ir, Pd, Pt or Au with oxygen or a halogen, the gap in r²SCAN was typically 30 to 50% narrower than HSE06's, which may itself be too wide.", "With spin–orbit coupling a gap in r²SCAN is usually too narrow, so it needn't be nearer the real one than the gap without."], "structure": {"cell": {"a": 9.033}, "sites": [["Cs", "8c", 0.25, 0.25, 0.25], ["Pt", "4a", 0, 0, 0], ["F", "24e", 0.2157, 0, 0]], "relaxed_in": "r²SCAN", "starting_structure": "a calculated one from the Materials Project"}, "values": {"sites": {"Cs": {"Vzz_1e21_V_per_m2": 0.0}, "Pt": {"Vzz_1e21_V_per_m2": 0.0}, "F": {"Vzz_1e21_V_per_m2": 20.9, "asymmetry": 0.0, "Vzz_axis": "along ⟨100⟩ (towards a neighbouring Pt)"}}}, "ground_state": {"method": "r²SCAN", "program": "dft", "energy_above_hull_meV_per_atom": 0, "magnetic_order": "none"}, "notes_on_the_results": {"notes": ["Among the atoms of F, Vzz lies along 3 different directions.", "By Löwdin's projections, F's p orbital along the axis of Vzz holds 1.65 electrons, and the two across it 1.94 each on average. These counts move charge from anions to cations, so they compare only between sites with like neighbours, and to about 0.03 electron. In our tests such counts followed large changes of a gradient, but not always those of about 10%."]}, "run_times": {"this_property": ["r²SCAN single point with electric field gradients (9 atoms, 6×6×6 k-mesh): 6 s on 4 vCPUs (AMD EPYC).", "r²SCAN single point (9 atoms, 6×6×6 k-mesh): 6 s on 4 vCPUs (AMD EPYC).", "Together these used 48 vCPU-seconds."]}}